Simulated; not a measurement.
{"formula": "Pd7InSb2P2", "space_group": "I4/mmm", "property": "Mössbauer parameters", "of": {"nucleus": "121Sb"}, "method": {"name": "r²SCAN", "program": "dft", "known_error": "In our tests its isomer shifts missed 16 measured ones by 0.5 mm/s on average, and its quadrupole couplings missed 83 measured ones of various elements, three of them Sb's, by 10% in the median."}, "notes": ["The parameters are for atoms at rest. Velocities are for the γ ray of 37.13 keV. The coupling is eQVzz, for the ground level's tabulated quadrupole moment Q of −543 mb (Stone, IAEA, INDC(NDS)-0833, 2021).", "The isomer shift is against InSb, from the density at the nucleus by a straight line that is fitted to the measured shifts of 16 sites. In our tests that line put InSb itself at +0.47 mm/s, and not at zero. How well it ranks similar crystals hasn't been tested.", "Spin–orbit coupling is left out, which can move the gradients at and beside In and Sb. In our tests it moved some heavy elements' by next to nothing, and Bi's in Bi₂Se₃ by over half."], "structure": {"cell": {"a": 3.886, "c": 29.519}, "sites": [["Pd", "2a", 0, 0, 0], ["Pd", "4e", 0, 0, 0.1955], ["Pd", "8g", 0, 0.5, 0.0728], ["In", "2b", 0, 0, 0.5], ["Sb", "4e", 0, 0, 0.2871], ["P", "4e", 0, 0, 0.1163]], "relaxed_in": "r²SCAN", "starting_structure": "a calculated one from the Alexandria database"}, "values": {"sites": {"Sb": {"isomer_shift_mm_per_s": -1.75, "quadrupole_coupling_mm_per_s": 3.8, "Vzz_1e21_V_per_m2": -8.66, "asymmetry": 0, "Vzz_axis": "along c (towards a neighbouring Pd)"}}}, "ground_state": {"method": "r²SCAN", "program": "dft", "energy_above_hull_meV_per_atom": 82, "magnetic_order": "none"}, "notes_on_the_results": {"notes": ["By Löwdin's projections, Sb's valence shell holds 1.76 s and 3.18 p electrons, of which the p orbital along the axis of Vzz holds 1.09 electrons, and the two across it 1.04 each on average. These counts move charge from anions to cations, so they compare only between sites with like neighbours, and to about 0.03 electron. In our tests an imbalance of under 0.2 electron followed the gradient poorly. In a few test crystals an s electron was worth about −19 mm/s of shift, and a p electron +1."]}, "run_times": {"this_property": ["r²SCAN single point with electric field gradients (12 atoms, 1,024 k-points): 29 s on 16 vCPUs (Intel Xeon).", "r²SCAN single point with electric field gradients (12 atoms, 400 k-points): 16 s on 4 vCPUs (Intel Xeon).", "r²SCAN single point (12 atoms, 400 k-points): 56 s on 4 vCPUs (Intel Xeon).", "Together these used 13 vCPU-minutes."]}}